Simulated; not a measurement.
{"material": "VFe on SiGe(001)", "family": "metallic compounds on silicon and germanium", "design": {"semiconductor": "SiGe", "face": "(001)", "contact": "VFe"}, "method": "Our DFT code. The contact is strained by up to 7% to fit the semiconductor's face, in up to eight orientations. For each, the learned potential PET-MAD searches where the two crystals end and how their outer atoms lie. Cells are ranked by its interface energy plus its energy for straining 1 nm of the contact. The lowest four, of those within 0.4 J/m² of the lowest, are relaxed in r²SCAN with PAW at 480 eV. Each alternates semiconductor and contact, with no vacuum and two interfaces, which are searched separately. Unless the face is polar, its barrier is the mean of the two. The electrostatic potential in the semiconductor's middle places the bulk's HSE06 band edges against r²SCAN's Fermi level, and the result is the mean over the cells. A cell's k-mesh is shifted to leave out the zone's centre and its other high-symmetry points, so that r²SCAN's narrow gap holds the Fermi level back less. VASP supplied the edges' small steps from the k-mesh to the true extrema, and the valence edge's rise by spin–orbit coupling.", "check_against_measurements": {"summary": "This method failed its comparison with measurements on such contacts. Against published barriers of 12 compound contacts on Si and Ge, half of them sputtered nitrides and most with one reading, it was 0.30 eV off (root mean square). The difference between two contacts was 0.36 eV off, which is worse than the 0.26 eV of predicting none, and had the right sign in only 7 of 18 pairs that differ by 0.2 eV or more. Three of the nitrides, including the worst miss, had an amorphous layer at the interface, which the calculation lacks, but it fails without them too. SiGe and interface energies are unchecked. So these values are this method's, and aren't known to be a real contact's.", "properties": {}}, "no_result": "3 of its 4 cells gave no result, as their electrons didn't reach self-consistency, their distances or energies were impossible, or their runs were lost.", "run_times": ["structure search with the learned potential PET-MAD, 6 runs (103 to 208 atoms): 468 to 1,401 s each on 16 vCPUs (AMD EPYC).", "a step, with no result, 3 runs: 4,345 to 17,235 s each on 16 vCPUs (AMD EPYC, Intel Xeon).", "r²SCAN relaxation in our DFT code (208 atoms): 6,655 s on 60 vCPUs (AMD EPYC).", "r²SCAN single point in our DFT code (208 atoms): 8,005 s on 60 vCPUs (AMD EPYC)."]}